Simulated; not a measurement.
{"formula": "Cs2TlPu3O12", "space_group": "C2/m", "property": "effective masses", "method": {"name": "r²SCAN without spin–orbit coupling or phonons, as the bare bands' conductivity masses, averaged over each edge's carriers at 300 K", "program": "The DFT code and BoltzTraP2 26.3.1"}, "notes": ["A carrier's mass is the harmonic mean over directions.", "The distance to the next band is the least at one k-point, among the states within 0.1 eV of the edge.", "A density-of-states mass is that of one band with both spins which would hold as many carriers.", "The moments are held in their order, which a real crystal may have lost at 300 K. Another order, even of nearly the same energy, can halve or double a heavy mass.", "In reality an actinide's 5f bands are much changed by spin–orbit coupling and by correlation, which are left out, so the figures for any edge that is made of them are only a rough guide.", "Coordinates of k are in the reciprocal axes of the conventional cell.", "The remaining notes are on the crystal's structure and ground state.", "A partly filled 5f shell has several states in r²SCAN, and a calculation can end in one that is up to 0.1 eV per atom above the lowest, with another gap and another ranking of the magnetic orders. An order of the 5f electrons can distort a crystal far more here than it really does: in our tests it strained a cubic one by 3.5%.", "r²SCAN puts the filled 5f levels of plutonium too high and the empty ones too low, so the real gap may be much wider than r²SCAN's, as it was by 1.5 to 2 eV in our tests of three dioxides.", "With spin–orbit coupling a gap in r²SCAN is usually too narrow, so it needn't be nearer the real one than the gap without.", "r²SCAN can choose the wrong magnetic order, or give one to a crystal that really has none."], "caution": "Some of these results are doubtful; see the notes after them.", "structure": {"cell": {"a": 12.536, "b": 7.9, "c": 7.747, "beta": 122.63}, "sites": [["Cs", "4i", 0.3662, 0, 0.6114], ["Tl", "2a", 0, 0, 0], ["Pu", "2c", 0, 0, 0.5], ["Pu", "4e", 0.25, 0.25, 0], ["O", "4i", 0.0705, 0, 0.3028], ["O", "4i", 0.2213, 0, 0.0848], ["O", "8j", 0.1138, 0.3117, 0.0032], ["O", "8j", 0.1238, 0.174, 0.6605]], "relaxed_in": "r²SCAN", "starting_structure": "a calculated one from the Alexandria database"}, "values": {"electron_mass_mₑ": 4.7, "electron_masses_by_direction_mₑ": {"along b": 3.3, "at 15° from the normal to the ab plane": 4.4, "at 15° from a": 9.0}, "electron_density_of_states_mass_mₑ": 5.5, "effective_density_of_conduction_states_at_300_K_per_cm3": 3.2e+20, "conduction_bottom_at": "zone-boundary point k = (1, 0, −0.5)", "distance_to_the_next_conduction_band_of_its_spin_eV": 0.03, "distance_to_the_conduction_bottom_of_the_other_spin_eV": 0.37, "hole_mass_mₑ": 3.1, "hole_masses_by_direction_mₑ": {"at 10° from c": 2.2, "along b": 2.2, "at 10° from the normal to the bc plane": 17}, "hole_density_of_states_mass_mₑ": 2.2, "effective_density_of_valence_states_at_300_K_per_cm3": 8.2e+19, "valence_top_at": "zone-boundary point k = (1, 0, 0)", "distance_to_the_next_valence_band_of_its_spin_eV": 0.32, "distance_to_the_valence_top_of_the_other_spin_eV": 0.91}, "ground_state": {"method": "r²SCAN", "program": "dft", "energy_above_hull_meV_per_atom": 35, "magnetic_order": "ferromagnetic", "kind_of_order_is_decided_in_this_method": false}, "notes_on_the_results": {"notes": ["The gap of these bands, 0.69 eV, is well under HSE06's, 2.13, so their edges may be other states than the real ones, or have other shapes.", "The remaining notes are on the crystal's structure and ground state.", "The crystal's relaxation began in space group R-3m with 18 atoms in the primitive cell, and didn't keep that symmetry.", "The ground state's moments on plutonium are the spins alone, without the orbital moments that spin–orbit coupling brings. The real moments on plutonium, and their order, may be quite different, or they may vanish.", "The magnetic order is undecided, since the lowest states are too close to rank with confidence.", "The gap depends on the order: in r²SCAN and on the same k-points, another state, with a net moment of 1.0 μB per formula unit, has a gap that is 0.27 eV wider."], "on_the_method": {"known_error": "We have no test on magnets or on bands as narrow as its electrons' and holes', whose masses depend strongly on the functional, and whose real carriers often hop as small polarons."}}, "run_times": {"this_property": ["r²SCAN single point with band energies, 5 runs (18 atoms, 5×5×5 k-mesh, spin-polarised): from 3.4 min (bands at 293 k-points) to 5.6 min (bands at 320 k-points) on 16 vCPUs, summing to 24 min.", "BoltzTraP2, band interpolation and Boltzmann transport (18 atoms, 9 bands, 417 irreducible k-points): 6 s on 4 vCPUs (AMD EPYC).", "Together these used 6.4 vCPU-hours."]}}